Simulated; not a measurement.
{"formula": "Sc2ZrIn3", "space_group": "P4/mmm", "property": "relaxed structure and formation energy", "method": {"name": "r²SCAN", "program": "dft", "known_error": "On alloys and other crystals with few anions or none in our tests, it missed measured formation enthalpies by 0.05 eV per atom and volumes by 1.5% on average. Its competing phases and elements may have used any of our builds. Put on one zero, their energies agreed within 0.13 meV per atom in nine of ten, but about one magnetic run in fifty ended in another state."}, "notes": ["A learned potential took the relaxation's first steps, and DFT finished it. No distortion of lower symmetry was looked for, except any that an order of spins or orbitals brings, so the crystal may be unstable against one.", "The hull is built from a list of measured and predicted phases of these elements, in the same method. Most of those were relaxed by a learned potential and then loosely by DFT, which in a few left the potential's cell as it was.", "In our tests the cohesive energies of 22 transition metals missed by 0.4 eV per atom on average, and a compound carries its elements' errors in proportion.", "The states at the Fermi level are averaged over about 0.1 eV.", "A label such as In1 counts that element's sites, in the structure's order.", "The formation energy is relative to hcp Sc (ferromagnetic in r²SCAN, unlike the real metal; the moments lower that metal by about 40 meV per Sc atom), ω-Zr (lower in r²SCAN than its usual form) and tetragonal In.", "Our list of phases has no other structure of this formula, so none was compared.", "r²SCAN can give a metal moments that are too large, or that the real one lacks, and can choose the wrong order."], "caution": "Some of these results are doubtful; see the notes after them.", "structure": {"cell": {"a": 3.164, "c": 13.251}, "sites": [["Sc", "2g", 0, 0, 0.332], ["Zr", "1a", 0, 0, 0], ["In", "1d", 0.5, 0.5, 0.5], ["In", "2h", 0.5, 0.5, 0.1669]], "relaxed_in": "r²SCAN", "before_relaxation": {"source": "a calculated one from the Alexandria database", "space_group": "P4/mmm", "cell": {"a": 3.187, "c": 13.209}, "sites": [["Sc", "2g", 0, 0, 0.3321], ["Zr", "1a", 0, 0, 0], ["In", "1d", 0.5, 0.5, 0.5], ["In", "2h", 0.5, 0.5, 0.1669]]}}, "values": {"formation_energy_eV_per_atom": -0.515, "energy_above_hull_meV_per_atom": 1, "cohesive_energy_eV_per_atom": 4.01, "band_gap_eV": 0.0, "states_at_fermi_level_per_eV_per_atom": 0.58, "unenhanced_sommerfeld_coefficient_mJ_per_K2_per_mol_of_atoms": 1.38, "density_g_per_cm3": 6.58, "volume_Å3_per_atom": 22.11, "magnetic_order": "antiferromagnetic", "kind_of_order_is_decided_in_this_method": false, "net_moment_μB_per_formula_unit": 0.0, "dimensions_of_bonding": 3, "is_polar": false, "nearest_neighbours_Å": {"Sc–In": 3.13, "Zr–In": 3.15}, "neighbours": {"Sc": "8 In (4 at 3.13 and 4 at 3.16 Å) and 4 Sc at 3.16 Å [cuboctahedron]", "Zr": "8 In at 3.15 Å and 4 Zr at 3.16 Å [cuboctahedron]", "In1": "8 Sc at 3.16 Å and 4 In at 3.16 Å [cuboctahedron]", "In2": "4 Sc at 3.13 Å, 4 Zr at 3.15 Å and 4 In at 3.16 Å [cuboctahedron]"}, "lowest_mixture_of_other_formulas": [{"formula": "Sc4ZrIn5", "space_group": "P4/mmm", "share_of_atoms": 0.833, "formation_energy_eV_per_atom": -0.532, "structure_is_from": "Alexandria"}, {"formula": "ZrIn", "space_group": "P4/mmm", "share_of_atoms": 0.167, "formation_energy_eV_per_atom": -0.434, "structure_is_from": "the Materials Project"}], "energy_above_that_mixture_meV_per_atom": 1}, "notes_on_the_results": {"notes": ["The relaxed crystal is itself among the listed phases, one from Alexandria.", "The magnetic order is undecided, since the lowest states are too close to rank with confidence."]}, "run_times": {"relaxation_and_ground_state": ["The learned potential PET-MAD, first guess at the structure, which DFT may not use (6 atoms): 11 s on 4 vCPUs (Intel Xeon).", "r²SCAN single point, 11 runs: from 6 s (6 atoms, 324 k-points, light settings) to 29 s (6 atoms, 676 k-points, spin-polarised) on 4 vCPUs (AMD EPYC), summing to 2.8 min.", "r²SCAN single point, 6 runs (spin-polarised): from 13 s (12 atoms, 200 k-points, light settings) to 35 s (24 atoms, 128 k-points, light settings) on 16 vCPUs (AMD EPYC), summing to 1.8 min.", "r²SCAN relaxation, 2 runs (spin-polarised): 11 s (6 atoms, 256 k-points, 6 steps) and 16 s (12 atoms, 144 k-points, 5 steps) on 16 vCPUs (AMD EPYC).", "r²SCAN single point, 4 runs (12 atoms, spin-polarised, light settings): from 34 s (196 k-points) to 41 s (200 k-points) on 4 vCPUs (AMD EPYC), summing to 2.5 min.", "r²SCAN single point with band energies (6 atoms, 676 k-points, bands at 175 k-points, spin-polarised): 21 s on 16 vCPUs (AMD EPYC).", "Together these used 64 vCPU-minutes."]}}